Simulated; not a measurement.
{"formula": "CsRbZn2As2", "space_group": "P-3m1", "property": "effective masses", "method": {"name": "r²SCAN+rVV10 without spin–orbit coupling or phonons, as the bare bands' conductivity masses, averaged over each edge's carriers at 300 K", "program": "The DFT code and BoltzTraP2 26.3.1", "known_error": "In our tests against HSE06 with spin–orbit coupling, r²SCAN's mean masses were 8% off for the electrons of 12 semiconductors and 13% off for the holes of nine, which were mostly too light."}, "notes": ["A carrier's mass is the harmonic mean over directions.", "The distance to the next band is the least at one k-point, among the states within 0.1 eV of the edge.", "Spin–orbit coupling splits a degenerate valence top, and can make the holes' density-of-states mass lighter."], "caution": "The crystal's structure or ground state is in some doubt; see the notes after the results.", "values": {"electron_mass_mₑ": 0.13, "electron_masses_by_direction_mₑ": {"in the ab plane": 0.1, "along c": 0.34}, "electron_density_of_states_mass_mₑ": 0.14, "effective_density_of_conduction_states_at_300_K_per_cm3": 1.3e+18, "conduction_bottom_at": "Γ", "distance_to_the_next_conduction_band_eV": 0.54, "hole_mass_mₑ": 0.41, "hole_masses_by_direction_mₑ": {"in the ab plane": 0.28, "along c": 7.8}, "hole_density_of_states_mass_mₑ": 1.2, "effective_density_of_valence_states_at_300_K_per_cm3": 3.2e+19, "valence_top_at": "Γ", "distance_to_the_next_valence_band_eV": 0.0}, "structure": {"cell": {"a": 4.22, "c": 11.251}, "sites": [["Cs", "1a", 0, 0, 0], ["Rb", "1b", 0, 0, 0.5], ["Zn", "2d", "1/3", "2/3", 0.26], ["As", "2d", "1/3", "2/3", 0.7407]], "relaxed_in": "r²SCAN+rVV10", "starting_structure": "a calculated one from the Alexandria database"}, "ground_state": {"method": "r²SCAN+rVV10", "program": "dft", "energy_above_hull_meV_per_atom": 2, "magnetic_order": "none"}, "notes_on_the_results": {"notes": ["Two bands meet at the valence top, to within 5 meV.", "The remaining notes are on the crystal's structure and ground state.", "At its size, the gap in r²SCAN+rVV10 is typically 20 to 40% too narrow, by our tests, and can be under half the real one."]}, "run_times": {"this_property": ["r²SCAN+rVV10 single point with band energies, 2 runs (6 atoms, 144 k-points): 8 s (bands at 50 k-points) and 11 s (bands at 121 k-points) on 4 vCPUs (AMD EPYC).", "r²SCAN+rVV10 single point with band energies, 4 runs (6 atoms, 144 k-points): from 7 s (bands at 154 k-points) to 8 s (bands at 320 k-points) on 16 vCPUs (AMD EPYC), summing to 29 s.", "BoltzTraP2, band interpolation and Boltzmann transport (6 atoms, 5 bands, 430 irreducible k-points): 28 s on 4 vCPUs (Intel Xeon).", "Together these used 11 vCPU-minutes."]}}